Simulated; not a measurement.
{"material": "amorphous Sc₂O₃", "defect": "interstitial Al", "method": "These results are calculated by density functional theory, in the hybrid HSE06 unless a key names another functional. The film is modelled by 6 periodic cells, with no surface, which were chosen from 11 for a low energy and a wide gap. First the learned potential PET-MAD-S 1.6 quenched them from the melt at about 300 K/ps, with springs to keep hot anions from pairing. r²SCAN then aged each by keeping whichever of over 100 local disturbances lowered it, and r²SCAN+rVV10 relaxed it to zero stress. Plain r²SCAN then relaxed its atoms once more. Each site is a random hollow of a cell. The film only relaxes about the defect, and isn't melted or annealed with it, so an impurity that was there during growth may be bonded otherwise. The search can move the defect by a bond or more, and to another place at each charge. Our plane-wave PAW DFT code relaxed each charge at fixed volume and spin, first in r²SCAN (500 eV) from distorted starts and from the neighbouring charges' structures, and then in HSE06 (450 eV) from the best of those, at Γ. Spin–orbit coupling and zero-point motion are left out. Charged cells have Kumagai and Oba's correction, and vertical levels that of Gake et al., both in our own code, with the film's dielectric constants from perturbation theory in r²SCAN, at Γ in one to three of its cells.", "known_error": "In our tests, mostly on vacancies, H and main-group guests in oxides and nitrides, a site's thermodynamic level in HSE06 moved by 0.05 eV in VASP at the same structures (root mean square), by 0.2 in a cell four times as large, and by 0.2 with 60% more starts, which moved a mean of six sites by 0.1. Most hardly moved, and a few by 1 eV or more. Those starts moved HSE06's vertical levels by 0.4 eV, and formation energies in both HSE06 and r²SCAN by 0.2, apart from two sites in Si₃N₄. Where we compared them, HSE06's gaps of such cells lay from about 1.5 eV under measured ones (SiO₂ and AlN) to about 1 over (Nb₂O₅), so whether a level near an edge is in a real film's gap isn't settled.", "check_against_measurements": "In HSE06, eleven vertical levels in amorphous oxides were 0.9 eV from measured absorption, photoemission and detrapping energies (root mean square), which misses our bar of 0.6, though an absorption also has the attraction that these leave out. The error in a change was 1.2 eV, against 2.1 for predicting none. HSE06's thermodynamic levels in two silicate glasses failed against redox potentials in melts: under 80% of pairs were in order, and changes were worse than predicting none. A melt compensates each charge and these cells don't, and the errors follow the defect's charge, by about 1 eV for each unit.", "definitions": "A level is the Fermi level at which two relaxed charges are equal in energy, whatever barrier lies between them. A vertical level keeps the atoms of its first charge, and has no attraction between electron and hole. Each method's edges are its own highest filled and lowest empty levels of the same cell with nothing added. They can be tail states, and they and the film's own traps can lie on the miscoordinated atoms that a fast quench leaves. U is the level at which a charge gains an electron less that at which it loses one. It is given only at sites where every carrier is on or beside the defect, and the spin on the Al changes in both steps with no bond between anions made or broken, so its mean needn't be the difference of the mean levels. A carrier counts as spread if under about half of it lies in a sphere of 15 atoms' volume. So small a cell can't hold a shallow, hydrogen-like state. A state with no unpaired electron is spin-restricted. Each method has its own state of each charge, which is the lowest that it found, except that one with a spread carrier has to be 0.7 eV lower to count, and one with a carrier trapped elsewhere 0.5 eV. Charges that weren't tried can be lower, as the film itself can trap further carriers. A bond is any contact within 0.45 Å of the covalent radii's sum that no third atom bridges at over 80°. Formation energies have the Fermi level at the method's own valence edge, and exchange atoms with fcc Al. They leave out what the glass itself gained, where undoing the defect shows a gain. If the Al held all the change, its formal valence would be the charge. An atom's spin or share is that in its Voronoi cell.", "charges_tried": ["+3", "+2", "+1"], "site": "1 of 6", "place_angstrom": [0.46, 7.58, 1.17], "the_host_cells_atoms_by_number_of_bonds_in_r2scan": {"O": {"3": 4, "4": 51, "5": 8}, "Sc": {"5": 5, "6": 28, "7": 9}}, "structure_before_relaxing_made_from_the_r2scan_host": {"lattice_angstrom": [[10.587, -0.174, -0.213], [-0.176, 10.63, -0.289], [-0.214, -0.291, 10.99]], "positions_angstrom": {"O1": [7.48, 3.01, 3.2], "O2": [3.32, 0.96, 7.5], "O3": [-0.55, 3.0, 2.89], "O4": [5.88, 6.0, 7.72], "O5": [9.11, 4.94, 4.16], "O6": [10.63, 7.21, -0.68], "O7": [1.96, 3.74, 3.18], "O8": [6.01, 0.62, 4.4], "O9": [0.87, 6.06, 4.44], "O10": [5.99, 0.37, 7.21], "O11": [0.23, 1.88, 7.98], "O12": [7.01, 1.21, 1.12], "O13": [8.42, 7.66, 8.18], "O14": [2.43, 4.16, 0.59], "O15": [3.97, 6.04, 3.98], "O16": [9.09, 2.67, 5.72], "O17": [1.48, 0.94, 2.59], "O18": [4.4, 0.67, 1.98], "O19": [3.49, 9.2, 10.51], "O20": [4.55, 3.31, 3.71], "O21": [0.5, -0.66, 5.64], "O22": [2.6, 6.56, 9.96], "O23": [5.33, 4.01, 9.64], "O24": [2.89, 8.97, 2.22], "O25": [9.31, 7.38, 5.75], "O26": [5.19, 6.77, 10.14], "O27": [-0.22, 4.79, 1.1], "O28": [3.44, 3.02, 5.84], "O29": [7.9, 5.2, 9.62], "O30": [2.44, 8.06, 5.37], "O31": [6.29, 8.31, 6.71], "O32": [7.9, 6.44, 2.11], "O33": [9.21, 9.9, 1.28], "O34": [9.3, -0.58, 9.27], "O35": [10.46, 4.31, 9.16], "O36": [2.51, 6.45, 1.64], "O37": [7.63, 8.29, 3.86], "O38": [5.74, 8.94, 1.67], "O39": [5.2, 6.13, 1.6], "O40": [1.0, 9.9, 7.99], "O41": [2.87, 3.74, 8.76], "O42": [10.04, 1.95, 0.08], "O43": [3.47, 8.77, 7.67], "O44": [2.17, 1.66, -0.06], "O45": [3.41, 0.31, 4.92], "O46": [8.41, 10.31, 6.4], "O47": [7.67, 4.02, 0.64], "O48": [0.85, 4.42, 6.59], "O49": [7.68, 2.36, 9.05], "O50": [4.76, 1.13, 10.14], "O51": [6.19, 9.74, 9.3], "O52": [3.43, 5.86, 6.79], "O53": [4.94, 3.3, 1.1], "O54": [5.1, 8.5, 4.46], "O55": [0.17, 8.19, 3.0], "O56": [0.59, 7.31, 7.88], "O57": [0.76, 9.56, 10.6], "O58": [7.57, 7.7, 10.86], "O59": [9.23, 0.4, 3.84], "O60": [1.06, 2.11, 5.28], "O61": [6.05, 3.31, 6.33], "O62": [6.46, 5.66, 4.92], "O63": [8.41, 4.9, 7.05], "Sc64": [0.43, 0.69, 9.72], "Sc65": [6.79, 9.69, 5.19], "Sc66": [2.12, 2.69, 7.25], "Sc67": [1.84, 8.38, 9.21], "Sc68": [9.62, 8.96, -0.51], "Sc69": [0.35, 4.0, 4.53], "Sc70": [4.34, 7.64, 6.19], "Sc71": [6.87, 6.0, 0.25], "Sc72": [2.42, 10.6, 0.84], "Sc73": [9.07, 3.46, 10.37], "Sc74": [7.63, 3.8, 5.05], "Sc75": [2.07, 7.37, 3.38], "Sc76": [7.68, 0.33, 8.44], "Sc77": [1.48, 6.38, 6.34], "Sc78": [4.59, -0.18, 8.61], "Sc79": [3.7, 4.7, 2.22], "Sc80": [9.48, 6.92, 3.88], "Sc81": [7.75, 8.57, 1.82], "Sc82": [3.38, 2.72, 10.42], "Sc83": [9.91, 3.48, 7.35], "Sc84": [4.92, 1.54, 5.99], "Sc85": [3.99, 7.6, 0.64], "Sc86": [2.63, 2.05, 4.07], "Sc87": [4.37, 9.93, 3.23], "Sc88": [5.88, 6.88, 3.39], "Sc89": [9.96, 0.89, 5.66], "Sc90": [6.76, 4.19, 8.17], "Sc91": [5.75, 2.14, 2.66], "Sc92": [8.86, 1.32, 2.06], "Sc93": [9.84, 8.84, 7.05], "Sc94": [1.0, 2.92, 1.47], "Sc95": [9.56, 6.1, 8.72], "Sc96": [1.3, 5.83, 0.1], "Sc97": [4.56, 4.62, 5.35], "Sc98": [8.75, 4.43, 2.25], "Sc99": [5.46, 10.43, 0.2], "Sc100": [2.15, 9.95, 6.21], "Sc101": [6.19, 2.47, 10.73], "Sc102": [4.03, 5.48, 8.83], "Sc103": [7.51, 6.69, 6.39], "Sc104": [6.52, 7.75, 8.96], "Sc105": [0.09, 10.14, 3.21], "Al106": [0.46, 7.58, 1.17]}}, "gap_in_hse06_ev": 5.59, "gap_in_r2scan_ev": 4.3, "levels": [{"charges": "+3/+2", "above_valence_edge_in_hse06_ev": 4.67, "below_conduction_edge_in_hse06_ev": 0.92, "above_valence_edge_in_r2scan_ev": 3.8}, {"charges": "+2/+1", "above_valence_edge_in_hse06_ev": 4.08, "below_conduction_edge_in_hse06_ev": 1.51, "above_valence_edge_in_r2scan_ev": 3.51}, {"charges": "+3/+1", "above_valence_edge_in_hse06_ev": 4.38, "below_conduction_edge_in_hse06_ev": 1.21, "above_valence_edge_in_r2scan_ev": 3.66}], "vertical_levels": [{"from_charge": "+1", "to_charge": "+2", "above_valence_edge_in_hse06_ev": 2.68, "below_conduction_edge_in_hse06_ev": 2.91}], "u_by_charge_in_hse06_ev": {"+2": -0.59}, "gained_by_the_glass_itself_in_hse06_ev": 0.02, "states_in_hse06": [{"charge": "+3", "unpaired_electrons": 0, "lowest_of_the_charges_tried_at_fermi_levels": "below 4.38 eV", "formation_energy_in_r2scan_ev": -9.7, "correction_included_in_hse06_ev": 1.13, "bonds_of_the_added_Al": "O at 1.77, O at 1.79, O at 1.79, O at 1.80 Å", "unpaired_electrons_tried_in_either_method": [0], "starts": {"HSE06": 1, "r²SCAN": 9}, "largest_force_ev_per_angstrom": 0.008, "relaxed_positions_of_atoms_that_moved_over_0.15_angstrom": {"O1": [7.36, 3.13, 3.27], "O16": [8.96, 2.54, 5.77], "O21": [0.58, -0.7, 5.39], "O22": [2.71, 6.57, 9.78], "O23": [5.27, 3.87, 9.53], "O24": [2.5, 9.16, 2.53], "O27": [-0.26, 5.1, 1.17], "O33": [9.26, 9.9, 1.1], "O36": [2.15, 6.64, 1.46], "O41": [2.64, 3.93, 8.95], "O55": [-0.17, 7.93, 2.56], "O59": [9.37, 0.31, 3.63], "Sc75": [2.3, 7.29, 3.51], "Sc85": [3.99, 7.53, 0.49], "Sc89": [9.95, 0.83, 5.42], "Sc92": [8.99, 1.25, 1.88], "Sc96": [1.69, 5.38, -0.7], "Sc98": [8.62, 4.41, 2.33], "Sc102": [4.17, 5.48, 8.75], "Sc105": [0.25, 10.0, 3.03], "Al106": [0.36, 6.78, 1.3]}}, {"charge": "+2", "unpaired_electrons": 1, "carriers": "on or beside the defect", "formation_energy_in_r2scan_ev": -5.9, "correction_included_in_hse06_ev": 0.62, "bonds_of_the_added_Al": "O at 1.80, O at 1.82, O at 1.85, O at 1.87 Å", "atoms_with_most_spin": [{"atom": "Sc98", "spin": 0.24, "from_the_added_atom_angstrom": 3.1, "bonds": "O at 2.00, O at 2.05, O at 2.07, O at 2.18, O at 2.22, O at 2.34 Å"}, {"atom": "Al106", "spin": 0.22}, {"atom": "Sc80", "spin": 0.18, "from_the_added_atom_angstrom": 3.0, "bonds": "O at 1.96, O at 2.04, O at 2.09, O at 2.19, O at 2.31, O at 2.61 Å"}], "other_minima": [{"uncorrected_energy_over_this_in_hse06_ev": -0.19, "unpaired_electrons": 1, "carriers": "some trapped elsewhere in the film"}], "unpaired_electrons_tried_in_either_method": [1], "starts": {"HSE06": 2, "r²SCAN": 16}, "largest_force_ev_per_angstrom": 0.038, "relaxed_positions_of_atoms_that_moved_over_0.15_angstrom": {"O6": [10.52, 7.09, -0.41], "O16": [8.86, 2.51, 5.87], "O21": [0.56, -0.65, 5.44], "O27": [-0.09, 4.91, 0.96], "O32": [7.67, 6.43, 2.11], "O36": [2.09, 6.49, 1.53], "O39": [5.02, 6.15, 1.58], "O41": [2.63, 3.93, 8.97], "O55": [0.06, 8.05, 2.67], "O56": [0.57, 7.28, 8.05], "Sc75": [2.3, 7.3, 3.49], "Sc95": [9.45, 6.1, 8.83], "Sc96": [1.62, 5.39, -0.57], "Al106": [0.28, 6.67, 1.46]}}, {"charge": "+1", "unpaired_electrons": 0, "carriers": "on or beside the defect", "lowest_of_the_charges_tried_at_fermi_levels": "above 4.38 eV", "formation_energy_in_r2scan_ev": -2.39, "correction_included_in_hse06_ev": 0.24, "bonds_of_the_added_Al": "O at 1.81, O at 1.85, O at 2.01, O at 2.03 Å", "other_minima": [{"uncorrected_energy_over_this_in_hse06_ev": 0.96, "unpaired_electrons": 2, "carriers": "some trapped elsewhere in the film"}], "unpaired_electrons_tried_in_either_method": [0, 2], "starts": {"HSE06": 2, "r²SCAN": 35}, "largest_force_ev_per_angstrom": 0.027, "relaxed_positions_of_atoms_that_moved_over_0.15_angstrom": {"O1": [7.34, 2.95, 3.27], "O3": [-0.69, 3.01, 2.81], "O6": [10.71, 7.16, -0.3], "O7": [1.79, 3.7, 3.21], "O13": [8.33, 7.55, 8.1], "O15": [3.81, 6.02, 3.99], "O16": [9.18, 2.75, 5.61], "O20": [4.35, 3.33, 3.61], "O23": [5.22, 3.89, 9.54], "O24": [3.04, 8.88, 2.18], "O27": [-0.15, 4.84, 0.93], "O29": [7.69, 5.1, 9.69], "O31": [6.34, 8.33, 6.54], "O32": [7.24, 6.15, 1.91], "O33": [9.12, 9.87, 1.44], "O35": [10.3, 4.47, 9.09], "O36": [1.98, 6.39, 1.67], "O37": [7.72, 8.12, 3.71], "O38": [5.8, 8.84, 1.56], "O39": [4.72, 6.12, 1.6], "O41": [2.6, 3.92, 8.96], "O42": [10.23, 2.0, -0.19], "O47": [7.74, 3.78, 0.62], "O53": [5.11, 3.48, 0.96], "O55": [0.38, 8.24, 2.92], "O56": [0.56, 7.32, 8.06], "O58": [7.9, 7.68, 10.65], "O59": [9.1, 0.34, 4.07], "O63": [8.25, 4.82, 6.98], "Sc65": [7.01, 9.6, 5.0], "Sc68": [9.72, 9.2, -0.32], "Sc71": [6.23, 5.38, 0.33], "Sc75": [2.25, 7.43, 3.51], "Sc79": [3.37, 4.74, 2.32], "Sc80": [9.68, 6.94, 3.94], "Sc81": [7.75, 8.19, 1.66], "Sc83": [9.87, 3.62, 7.29], "Sc88": [5.77, 6.78, 3.32], "Sc91": [5.61, 2.28, 2.52], "Sc92": [8.52, 1.41, 2.52], "Sc93": [9.82, 8.74, 7.19], "Sc95": [9.24, 6.23, 9.25], "Sc96": [1.52, 5.45, -0.46], "Sc98": [8.74, 4.65, 2.15], "Sc101": [6.31, 2.25, 10.63], "Sc104": [6.54, 7.65, 9.09], "Al106": [0.15, 6.71, 1.61]}}]}